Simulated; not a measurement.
{"formula": "Ba2PdThO6", "space_group": "Fm-3m", "property": "orbital make-up of the electronic states", "method": {"name": "r²SCAN, with Löwdin's projections of the states", "program": "our DFT code", "known_error": "In our tests on 61 crystals, our DFT code and VASP agreed within 0.05 eV on a centre and 1 point on a share nine times in ten, but another choice of orbitals often changes a share by 10 to 60% of itself, and typically moves a centre by 0.1 eV, or by 0.3 for an early metal's d and 0.7 for a metal's p."}, "notes": ["Our DFT code projects the states on free atoms' orbitals, made orthogonal by Löwdin's method, and our own script averages over energy, so counts and shares are approximate.", "A shell's centre is the mean energy of the middle 80% of its filled states, over all its element's atoms, and its marks are the means around their 10% and 90% points. Its count includes its share of the bonds, so a formally empty shell has one too.", "What a shell has below the lowest energy that is counted, as in the 2s bands of N, O and F, is left out, so its count can be short.", "Energies are from the valence-band top, and states are counted down to −12 eV, or −17 for Ba 5p. A shell may have gaps between its marks, so its centre is a mean and needn't be a level. Weight in a distant band can pull a mark far out, and the centre too.", "The shares of the highest filled and the lowest empty state are means over any states that are degenerate with them. Those within 0.3 eV can differ, since a flatter band nearby can outweigh that state.", "In reality the 5f states of Th are much changed by spin–orbit coupling and by correlation, which are left out, so their figures are only a rough guide.", "The rest of the states lies in shells that aren't named, such as most elements' outer s, or in no orbital, as between the atoms. Most metals' empty p shells aren't projected on, so their neighbours' counts and shares take in part of that weight.", "The empty d shell of Ba is projected on for the shares, and not for the counts.", "The d shells of Ba and Th are wide enough to take in part of the neighbours' states, so their weight in the filled states can be too high.", "The f shell of Th is empty in the free atom, so its count is mixed in from other states, and its weight in the filled states depends much on the projection.", "These states are calculated without spin–orbit coupling, which would split Ba 5p, Th 5f and Th 6d.", "The remaining notes are on the crystal's structure and ground state.", "In our tests on compounds of Rh, Ir, Pd, Pt or Au with oxygen or a halogen, the gap in r²SCAN was typically 30 to 50% narrower than HSE06's, which may itself be too wide."], "structure": {"cell": {"a": 8.512}, "sites": [["Ba", "8c", 0.25, 0.25, 0.25], ["Pd", "4a", 0, 0, 0], ["Th", "4b", 0.5, 0.5, 0.5], ["O", "24e", 0.2356, 0, 0]], "relaxed_in": "r²SCAN", "starting_structure": "a calculated one from the Alexandria database"}, "values": {"filled_shells": {"Ba 5p": {"electrons_per_atom": 5.9, "centre_eV": -11.22, "lower_mark_eV": -11.4, "upper_mark_eV": -10.8}, "Pd 4d": {"electrons_per_atom": 7.8, "centre_eV": -3.27, "lower_mark_eV": -5.1, "upper_mark_eV": -0.3}, "Th 6d": {"electrons_per_atom": 1.7, "centre_eV": -2.91, "lower_mark_eV": -7.2, "upper_mark_eV": -1.2}, "Th 5f": {"electrons_per_atom": 0.8, "centre_eV": -1.8, "lower_mark_eV": -3.9, "upper_mark_eV": -0.6}, "O 2p": {"electrons_per_atom": 4.9, "centre_eV": -2.02, "lower_mark_eV": -4.5, "upper_mark_eV": -0.5}}, "shares_within_0.3_eV_of_the_valence_band_top_percent": {"O 2p": 56, "Pd 4d": 36, "Ba 5d": 3, "Th 5f": 1, "the rest": 3}, "shares_within_0.3_eV_of_the_conduction_band_bottom_percent": {"Pd 4d": 45, "O 2p": 36, "Th 6d": 6, "Th 5f": 2, "the rest": 11}, "shares_of_the_highest_filled_state_percent": {"O 2p": 58, "Pd 4d": 37, "Ba 5d": 3, "the rest": 2}, "shares_of_the_lowest_empty_state_percent": {"Pd 4d": 48, "O 2p": 32, "Th 6d": 8, "the rest": 11}}, "ground_state": {"method": "r²SCAN", "program": "our DFT code", "energy_above_hull_meV_per_atom": 14, "magnetic_order": "none"}, "notes_on_the_results": {"notes": ["The highest energy at which Ba 5p holds most of the states is −11.04 eV, and the next band begins 5.50 eV above that."]}, "run_times": {"this_property": ["Our DFT code, r²SCAN single point with density of states, 2 runs (10 atoms, 5×5×5 k-mesh, 11×11×11 k-mesh for the density of states): 6 to 9 s each on 16 vCPUs (Intel Xeon).", "Of these, the runs added for the analysis of the shells (methods run: r²SCAN) used 2.4 vCPU-minutes.", "Of these, the runs added for the analysis of the band edges (methods run: r²SCAN) used 96 vCPU-seconds.", "A calculation may also rest on runs that weren't added for it."]}}